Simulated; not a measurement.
{"material": "amorphous SiO₂/largely crystalline HfO₂ with an oxide layer of 75% W and 25% Lu", "family": "dipole layers between amorphous silica and largely crystalline hafnia", "design": {"dopant": "Lu", "codopant": "W", "share": 75}, "added_cations_1e14_per_cm2": {"Lu": 1.81, "W": 5.44}, "method": "Learned potentials made this structure. NEP89 quenched the two films, and PET-MAD relaxed them, and then, with every mass set to 25 u, melted the middle of the stack at 5000 K, held it at 3200 K for 4.5 ps, cooled it to 1400 K in 9 ps and then to 100 K, and relaxed it. r²SCAN at 500 eV (PAW, Γ point, dipole correction) then relaxed it for up to 12 steps, towards 0.12 eV/Å. Atoms tagged 0 stayed where the potentials put them, and those tagged 2 moved as one body. The undoped stacks' and crystalline oxides' values were calculated beforehand in the DFT code, with the same PAW files. A threshold shift is the vacuum step of a blank, which is the same stack with a layer of HfO₂, less this stack's.", "check_against_measurements": "This method missed its check: for six elements, differences between mean shifts were 0.32 V off, where 0.25 was allowed and predicting no change gives 0.44. That supports a large change's direction, and not its size. The other quantities are unchecked. No measured shift was compared for Lu. No measured shift was compared for W.", "limits": "There is no silicon channel, gate metal or fixed charge, and the layer was put at the interface by hand. The potentials have no explicit long-range electrostatics. PET-MAD's energies favour large dipoles more than r²SCAN's do, so it probably exaggerates differences between layers. The slab's free faces can set its gap. The melt's height is fixed by an assumed volume for each oxide, which the added thickness mostly repeats.", "note": "This is one small glass. Its step scatters from glass to glass by 0.6 to 1.2 V, depending on the layer, so only the mean of many is a prediction. A state's shares are as the DFT code divides it among the atoms, and another division would give other shares.", "zero_of_the_shifts": "The blank only adds HfO₂ to HfO₂, which should shift nothing, yet its vacuum step lies 0.26 ± 0.05 V from that of the stack with no layer, for an unknown cause. So the zero of these shifts is unsure by about that much, and those from the blank were mostly more negative than the measured ones. This layer's mean shift is negative from the blank and positive from the stack with no layer, so the calculation doesn't show which way it moves a threshold.", "threshold_shift_of_all_cells_V": {"mean": -0.038, "standard_error": 0.074, "cells": 126, "mean_from_the_stack_with_no_layer": 0.243}, "r2SCAN": {"vacuum_step_hafnia_less_silica_eV": -0.588, "slab_gap_eV": 2.309, "highest_filled_state_shares": {"O": 0.95, "Si": 0.0, "Hf": 0.05, "Lu": 0.0, "W": 0.0}, "lowest_empty_state_shares": {"O": 0.4, "Si": 0.02, "Hf": 0.0, "Lu": 0.0, "W": 0.58}, "threshold_shift_V": -0.826, "largest_force_left_eV_per_angstrom": 0.161, "dopants": {"Lu": {"effective_coordination_number": 5.28, "oxygen_bond_angstrom": 2.227, "share_of_its_oxygens_on_Si": 0.1, "share_of_its_oxygens_on_Hf": 0.6}, "W": {"effective_coordination_number": 4.27, "oxygen_bond_angstrom": 1.82, "share_of_its_oxygens_on_Si": 0.12, "share_of_its_oxygens_on_Hf": 0.4}}, "Si_O_Si_bridges": 46, "oxygens_on_one_Si": 4, "O_O_bonds": 0}, "structure_from_the_learned_potentials": {"cell_angstrom": [10.5, 10.5, 30.0], "elements": "O O O O O Si Si O Si Si Si O Si Si O O O Si O Si Si O O Si Si Si O O O O O Si O O O O O O O O Si O O O Si O O O O O O O O Si O O O Si Si O Si Si Si O Si O Si O O O O O Hf O O O Hf O Hf O O O O O O O Hf O O O Hf Hf O O O O Hf O O O O O O Hf Hf O Hf O Hf O O Hf O O Hf Hf O O Hf O Hf O Hf O Hf O Hf O O Hf O Hf O O Hf O O O O O O O Hf Hf O Lu W O O O O O O W O Lu O W W O O O O O O W W O O O O O O", "tags": "10101100000011110010110100110001001100111010000101011100101101001011011021122222121211221221222121211111111222211122211221121112221212122121121111111111111111111111111111111", "positions_angstrom": [[10.161, 7.803, 10.942], [6.463, 9.793, 5.079], [9.061, 5.945, 12.342], [7.145, 3.904, 5.46], [4.584, 5.743, 11.606], [9.285, 0.831, 8.8], [5.062, 9.721, 5.917], [4.737, 3.018, 6.003], [2.286, 0.317, 5.997], [1.471, 7.931, 7.266], [6.609, 5.971, 8.352], [3.157, 4.156, 7.733], [3.323, 6.581, 11.0], [8.618, 4.634, 11.562], [1.16, 8.137, 8.838], [0.462, 8.919, 17.416], [5.326, 6.929, 7.978], [5.747, 4.28, 6.195], [6.486, 8.876, 20.409], [3.699, 2.698, 7.193], [0.408, 8.9, 10.042], [5.207, 3.582, 10.335], [3.79, 0.089, 5.361], [5.818, 4.907, 10.979], [8.681, 3.822, 6.028], [6.807, 9.943, 8.346], [9.842, 10.022, 9.571], [3.776, 8.099, 10.501], [4.597, 8.189, 5.807], [6.177, 4.528, 7.746], [0.676, 4.201, 8.372], [4.151, 2.43, 9.955], [8.748, 3.639, 7.648], [8.982, 10.395, 5.14], [2.082, 3.802, 15.87], [6.621, 5.882, 9.948], [1.889, 9.407, 6.708], [8.011, 6.479, 7.632], [9.78, 2.186, 9.544], [7.659, 0.826, 8.666], [2.188, 4.317, 9.031], [4.516, 2.015, 8.412], [9.744, 2.636, 14.441], [9.978, 0.842, 7.356], [9.97, 1.032, 5.74], [5.452, 10.163, 7.456], [8.366, 7.775, 5.317], [2.622, 3.043, 9.978], [2.732, 6.909, 7.013], [1.554, 9.589, 10.956], [0.962, 0.732, 5.133], [3.424, 9.87, 12.679], [4.287, 1.256, 11.053], [2.776, 8.799, 11.653], [9.45, 2.54, 5.381], [2.49, 1.681, 6.87], [7.889, 8.382, 11.973], [7.912, 9.303, 5.658], [7.177, 9.671, 11.353], [6.688, 9.312, 9.829], [9.066, 6.73, 6.372], [9.279, 7.567, 12.281], [4.341, 6.862, 6.668], [4.889, 5.607, 5.763], [4.604, 0.455, 12.437], [9.337, 5.275, 5.69], [9.724, 3.684, 8.914], [8.095, 0.569, 11.535], [0.046, 7.358, 6.702], [2.517, 5.66, 9.906], [9.091, 4.689, 10.014], [7.828, 9.237, 7.292], [9.486, 9.377, 23.381], [3.852, 0.736, 19.376], [6.505, 2.62, 21.146], [0.099, 0.627, 23.101], [6.818, 7.626, 24.472], [5.666, 2.377, 24.911], [4.227, 2.375, 23.392], [2.858, 9.368, 24.854], [9.308, 9.182, 21.192], [0.414, 5.877, 24.917], [7.619, 2.112, 16.572], [5.667, 5.88, 24.911], [1.449, 9.241, 20.862], [9.286, 2.631, 21.042], [6.819, 4.127, 24.477], [2.857, 5.872, 24.865], [3.913, 9.371, 21.18], [0.1, 4.125, 23.105], [9.484, 2.377, 23.384], [2.692, 7.571, 20.811], [2.821, 0.625, 22.906], [5.347, 4.125, 23.095], [2.858, 2.367, 24.87], [9.048, 4.346, 18.972], [9.485, 5.877, 23.38], [1.382, 2.449, 20.825], [0.415, 2.374, 24.921], [9.524, 0.34, 16.095], [0.23, 5.8, 16.92], [6.227, 8.881, 17.73], [6.734, 5.921, 20.585], [5.257, 2.313, 19.717], [10.348, 5.886, 19.6], [3.865, 2.386, 21.296], [10.405, 9.362, 19.501], [5.348, 7.623, 23.086], [4.23, 5.873, 23.391], [2.824, 7.613, 22.906], [8.105, 2.381, 24.849], [7.916, 7.7, 20.837], [5.682, 0.543, 16.157], [3.966, 5.798, 21.233], [1.567, 7.622, 24.49], [1.565, 4.122, 24.497], [8.074, 4.127, 22.892], [1.265, 4.214, 18.975], [5.138, 5.698, 19.431], [8.074, 0.631, 22.892], [6.815, 0.628, 24.475], [1.03, 0.588, 19.294], [2.483, 0.605, 20.809], [8.106, 9.378, 24.842], [2.579, 4.09, 20.841], [1.744, 7.763, 15.595], [7.648, 0.201, 17.424], [2.822, 4.115, 22.913], [0.416, 9.375, 24.918], [4.231, 9.373, 23.383], [6.443, 3.868, 18.935], [1.567, 0.623, 24.493], [1.402, 5.818, 20.97], [0.102, 7.628, 23.096], [7.81, 4.033, 20.747], [5.667, 9.377, 24.904], [8.106, 5.881, 24.844], [9.203, 7.536, 19.179], [8.076, 7.625, 22.889], [9.099, 0.446, 18.817], [9.217, 5.825, 21.235], [5.345, 0.627, 23.09], [10.363, 2.23, 19.42], [5.004, 9.507, 19.28], [5.784, 7.612, 15.171], [7.484, 4.286, 17.158], [2.096, 8.028, 17.293], [10.338, 0.569, 12.988], [4.913, 1.493, 13.68], [5.911, 10.037, 12.257], [8.155, 8.857, 16.328], [1.394, 7.404, 19.074], [6.081, 6.123, 17.627], [6.129, 1.867, 15.123], [8.176, 6.268, 16.142], [9.897, 7.753, 15.698], [0.074, 2.718, 17.339], [0.071, 1.718, 15.792], [6.789, 7.514, 16.533], [7.037, 4.406, 11.93], [7.554, 1.381, 13.991], [4.169, 7.511, 19.346], [5.752, 3.51, 15.678], [3.937, 4.026, 19.282], [6.277, 0.746, 18.831], [1.659, 4.777, 17.215], [9.008, 1.607, 12.833], [1.602, 1.079, 15.388], [9.847, 7.998, 13.692], [2.888, 6.115, 17.335], [2.386, 7.262, 12.191], [9.336, 3.218, 12.016], [3.356, 9.208, 17.539]]}, "structure_after_r2SCAN": {"cell_angstrom": [10.5, 10.5, 30.0], "elements": "O O O O O Si Si O Si Si Si O Si Si O O O Si O Si Si O O Si Si Si O O O O O Si O O O O O O O O Si O O O Si O O O O O O O O Si O O O Si Si O Si Si Si O Si O Si O O O O O Hf O O O Hf O Hf O O O O O O O Hf O O O Hf Hf O O O O Hf O O O O O O Hf Hf O Hf O Hf O O Hf O O Hf Hf O O Hf O Hf O Hf O Hf O Hf O O Hf O Hf O O Hf O O O O O O O Hf Hf O Lu W O O O O O O W O Lu O W W O O O O O O W W O O O O O O", "tags": "10101100000011110010110100110001001100111010000101011100101101001011011021122222121211221221222121211111111222211122211221121112221212122121121111111111111111111111111111111", "positions_angstrom": [[10.171, 7.839, 11.03], [6.463, 9.793, 5.079], [9.116, 5.886, 12.362], [7.145, 3.904, 5.46], [4.577, 5.686, 11.611], [9.286, 0.802, 8.801], [5.062, 9.721, 5.917], [4.737, 3.018, 6.003], [2.286, 0.317, 5.997], [1.471, 7.931, 7.266], [6.609, 5.971, 8.352], [3.157, 4.156, 7.733], [3.331, 6.524, 10.997], [8.618, 4.579, 11.606], [1.12, 8.07, 8.833], [-0.007, 7.969, 17.555], [5.326, 6.929, 7.978], [5.747, 4.28, 6.195], [5.888, 7.883, 20.204], [3.699, 2.698, 7.193], [0.399, 8.868, 10.035], [5.22, 3.524, 10.362], [3.79, 0.089, 5.361], [5.82, 4.868, 10.985], [8.681, 3.822, 6.028], [6.807, 9.943, 8.346], [9.834, 9.976, 9.535], [3.807, 8.029, 10.492], [4.597, 8.189, 5.807], [6.177, 4.528, 7.746], [0.676, 4.201, 8.372], [4.146, 2.395, 9.958], [8.748, 3.639, 7.648], [8.982, 10.395, 5.14], [1.561, 2.65, 15.857], [6.614, 5.844, 9.944], [1.889, 9.407, 6.708], [8.011, 6.479, 7.632], [9.78, 2.159, 9.552], [7.658, 0.818, 8.679], [2.188, 4.292, 9.03], [4.516, 2.015, 8.412], [9.886, 1.794, 14.414], [9.978, 0.842, 7.356], [9.97, 1.032, 5.74], [5.452, 10.163, 7.456], [8.366, 7.775, 5.317], [2.619, 3.014, 9.968], [2.732, 6.909, 7.013], [1.614, 9.554, 10.836], [0.962, 0.732, 5.133], [3.357, 9.79, 12.658], [4.26, 1.163, 10.989], [2.766, 8.734, 11.597], [9.45, 2.54, 5.381], [2.49, 1.681, 6.87], [7.803, 8.227, 11.918], [7.912, 9.303, 5.658], [7.124, 9.55, 11.331], [6.677, 9.249, 9.787], [9.066, 6.73, 6.372], [9.228, 7.524, 12.312], [4.341, 6.862, 6.668], [4.889, 5.607, 5.763], [4.544, 0.343, 12.368], [9.337, 5.275, 5.69], [9.729, 3.659, 8.916], [8.071, 0.408, 11.513], [0.046, 7.358, 6.702], [2.524, 5.628, 9.894], [9.102, 4.614, 10.062], [7.828, 9.237, 7.292], [8.839, 8.486, 23.385], [3.258, -0.141, 19.364], [5.888, 1.744, 21.102], [-0.548, -0.264, 23.106], [6.17, 6.735, 24.476], [5.019, 1.486, 24.915], [3.58, 1.484, 23.396], [2.211, 8.477, 24.858], [8.64, 8.336, 21.193], [-0.233, 4.986, 24.921], [7.366, 1.492, 16.639], [5.02, 4.989, 24.915], [0.821, 8.294, 20.759], [8.662, 1.745, 21.096], [6.171, 3.236, 24.481], [2.21, 4.98, 24.869], [3.299, 8.462, 21.145], [-0.548, 3.234, 23.109], [8.836, 1.486, 23.388], [2.098, 6.674, 20.81], [2.174, -0.266, 22.91], [4.699, 3.234, 23.1], [2.21, 1.476, 24.874], [8.545, 3.423, 19.031], [8.838, 4.986, 23.384], [0.787, 1.567, 20.878], [-0.233, 1.483, 24.925], [9.285, -0.387, 16.049], [-0.335, 4.598, 16.789], [5.542, 8.187, 17.526], [6.12, 5.028, 20.6], [4.649, 1.471, 19.675], [9.828, 4.988, 19.693], [3.259, 1.501, 21.276], [9.709, 8.57, 19.509], [4.701, 6.732, 23.09], [3.582, 4.982, 23.395], [2.177, 6.722, 22.91], [7.458, 1.49, 24.853], [7.326, 6.789, 20.833], [5.642, -0.074, 15.773], [3.381, 4.926, 21.192], [0.919, 6.731, 24.495], [0.917, 3.231, 24.501], [7.427, 3.236, 22.896], [0.707, 3.404, 19.082], [4.569, 4.832, 19.393], [7.427, -0.26, 22.896], [6.168, -0.264, 24.479], [0.423, -0.271, 19.352], [1.891, -0.296, 20.807], [7.458, 8.486, 24.846], [1.994, 3.21, 20.848], [1.179, 6.777, 15.705], [7.062, -0.478, 17.358], [2.174, 3.224, 22.917], [-0.232, 8.484, 24.922], [3.584, 8.482, 23.387], [5.875, 3.059, 18.886], [0.919, -0.268, 24.497], [0.792, 4.949, 21.117], [-0.545, 6.736, 23.101], [7.201, 3.151, 20.768], [5.019, 8.486, 24.909], [7.459, 4.99, 24.848], [8.68, 6.642, 19.229], [7.429, 6.734, 22.894], [8.514, -0.321, 18.805], [8.586, 4.941, 21.259], [4.697, -0.264, 23.094], [9.782, 1.395, 19.497], [4.39, 8.634, 19.17], [5.428, 6.775, 15.072], [7.136, 3.645, 17.257], [1.622, 7.005, 17.394], [10.538, 0.541, 12.34], [4.826, 1.35, 13.61], [5.83, 9.895, 12.192], [7.671, 8.201, 16.445], [0.909, 6.278, 19.047], [5.651, 5.425, 17.665], [6.137, 1.454, 15.0], [7.806, 5.677, 16.182], [9.454, 7.226, 15.71], [-0.121, 1.791, 17.467], [0.038, 0.819, 15.87], [6.308, 6.791, 16.522], [7.037, 4.4, 11.948], [7.544, 1.263, 13.868], [3.512, 6.614, 19.228], [5.735, 3.088, 15.588], [3.362, 3.154, 19.267], [5.662, -0.059, 18.717], [1.082, 3.666, 17.203], [9.15, 1.434, 12.701], [1.442, -0.102, 15.607], [9.634, 7.962, 13.781], [2.299, 5.026, 17.262], [2.353, 7.214, 12.142], [9.303, 3.182, 12.167], [2.785, 8.308, 17.505]]}, "run_times": ["melt and quench of 2 cells with the learned potential PET-MAD, 64 runs (173 atoms): 2,756 to 6,761 s each on 4 vCPUs (AMD EPYC, Intel Xeon).", "r²SCAN relaxation, 127 runs (173 atoms): 136 to 1,190 s each on 16 vCPUs (AMD EPYC, Intel Xeon).", "HSE06 single point, 4 runs (173 atoms): 491 to 932 s each on 16 vCPUs (AMD EPYC, Intel Xeon)."]}